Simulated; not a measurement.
{"formula": "Co3Pt13", "space_group": "Amm2", "property": "magnetocrystalline anisotropy and orbital moments", "method": {"name": "r²SCAN with spin–orbit coupling, in the projected form, by second variation, summed by tetrahedra, without the spins' canting", "program": "dft", "known_error": "On 20 ferromagnetic metals in our tests, given their measured structures and orders, it had the measured easy direction for 16 and the anisotropy constant within a factor of two for 10, but another order can reverse its sign. r²SCAN has no unique form for spins that can tilt. On 60 random magnets with small cells, in the DFT code but with smearing, older PAW data and coarser k-meshes, the spin–orbit part in its multicollinear form, which we trust less, differed from the projected form's by a median of 21%, and had the other sign for 6."}, "notes": ["The anisotropy field is 2K/M, the magnetic hardness is √(K/μ₀M²), and the bound on the energy product is for a coercivity as large as that field.", "With so heavy an element, second variation can be a third off a self-consistent result.", "The anisotropy is for 0 K, and includes the dipolar energy. We haven't tested the orbital moments against measurements.", "An element's sites are numbered as they come in the structure.", "The remaining notes are on the crystal's structure and ground state.", "r²SCAN puts the magnetic metals Cr, Fe and Co too low in energy beside many of their compounds, so one that has been made can seem unstable, most of all where that element is among its competing phases.", "r²SCAN can give a metal moments that are too large, or that the real one lacks, and can choose the wrong order."], "values": {"anisotropy_constant_MJ_per_m3": 1.19, "anisotropy_energy_meV_per_magnetic_atom": 0.59, "easy_axis": "a", "hard_axis": "b", "direction_is_clear_of_the_k_point_error": true, "anisotropy_field_T": 5.2, "magnetic_hardness_parameter": 2.11, "bound_on_the_energy_product_kJ_per_m3": 67, "spin_magnetisation_T": 0.58, "orbital_moments_μB": {"spins along a": {"Co1": 0.036, "Co2": -0.003, "Pt1": 0.101, "Pt2": 0.096, "Pt3": 0.09, "Pt4": 0.105, "Pt5": 0.071, "Pt6": 0.08, "Pt7": 0.091}, "spins along c": {"Co1": 0.027, "Co2": 0.038, "Pt1": 0.085, "Pt2": 0.102, "Pt3": 0.075, "Pt4": 0.083, "Pt5": 0.072, "Pt6": 0.085, "Pt7": 0.09}}}, "structure": {"cell": {"a": 5.499, "b": 9.097, "c": 9.465}, "sites": [["Co", "2a", 0, 0, 0], ["Co", "4c", 0.2526, 0, 0.2391], ["Pt", "2a", 0, 0, 0.4849], ["Pt", "2b", 0.5, 0, -0.0022], ["Pt", "2b", 0.5, 0, 0.4833], ["Pt", "4c", 0.2488, 0, 0.744], ["Pt", "4d", 0, 0.2434, 0.321], ["Pt", "4e", 0.5, 0.2425, 0.3192], ["Pt", "8f", 0.2472, 0.2407, 0.0712]], "relaxed_in": "r²SCAN", "starting_structure": "a calculated one from the Alexandria database"}, "ground_state": {"method": "r²SCAN", "program": "dft", "energy_above_hull_meV_per_atom": 88, "magnetic_order": "ferromagnetic"}, "notes_on_the_results": {"notes": ["Spin–orbit coupling is added to the collinear state by second variation. In r²SCAN the spin moments within atomic spheres are Co1 2.33, Co2 2.34, Pt1 0.42, Pt2 0.47, Pt3 0.41, Pt4 0.38, Pt5 0.36, Pt6 0.36, Pt7 0.40 μB. The magnetic atoms are taken to be those of Co1 and Co2.", "The easiest direction is a. Spins along c cost 0.59 meV per magnetic atom more, and along b, the hardest, 1.24. The barrier between the first two is K = 1.19 MJ/m³, to within about 0.19 from the k-points and how they are summed.", "In meV per magnetic atom, the energy along c less that along a is made of +0.388 from spin–orbit coupling in second variation with smearing, +0.189 from removing the smearing and +0.011 from the dipolar fields between the atoms (without a sample's shape). Half the change in each element's spin–orbit energy is Co −0.163, Pt +0.482. That splits what two elements cause together equally between them, and would add up to the first part if second order were exact.", "Orbital moments are means over a site's atoms, projected on orthogonalised (Löwdin) atomic orbitals, in second variation, and positive where parallel to the atom's spin.", "The dipolar part is summed over the spin density of the run without spin–orbit coupling. It leaves out each atom's field on itself, taking an atom to be all the points that lie nearest to it.", "In its projected form, r²SCAN sees the spin density only along the direction that is being tested, so a tilt of the spins away from that direction has no exchange field. Symmetry lets the spins cant when they lie along some of these directions. The projected form leaves out the energy of that canting, which can exceed the whole anisotropy, and reverse its sign.", "The finest k-mesh has 5,184 points. The directions' energies are summed on it by tetrahedra, which have no smearing but converge more slowly with the k-mesh. The density, the spin and orbital moments and the elements' shares have a Gaussian smearing of 0.1 eV. The PAW data and the cutoff, of 627 eV, are the defaults of the DFT code."]}, "run_times": {"this_property": ["r²SCAN single point (16 atoms, 192 k-points, spin-polarised): 80 s on 16 vCPUs (Intel Xeon).", "NumPy and SciPy, dipolar sum over the spin density: 9 s on 16 vCPUs (Intel Xeon).", "r²SCAN single point with force-theorem magnetic anisotropy, continued from the converged state, 2 runs (16 atoms, 192 k-points, spin-polarised): 10 min (1,536-point k-mesh for the non-self-consistent bands) and 22 min (5,184-point k-mesh for the non-self-consistent bands) on 16 vCPUs (Intel Xeon).", "Together these used 9.0 vCPU-hours."]}}